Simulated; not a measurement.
{"formula": "Cu2ZnGeS4", "space_group": "I-4", "property": "relaxed structure and ground state", "method": {"name": "r²SCAN", "program": "dft", "in_general": "The crystal is relaxed with density functional theory in a plane-wave PAW code, using r²SCAN, a meta-GGA functional, with spin. DFT starts from a learned potential's guess (PET-MAD or PET-OMat) where that lies near the starting structure, and from the starting structure too where the guess goes far. A few collinear magnetic orders are tried wherever a moment survives, and the relaxation keeps the starting symmetry unless such an order lowers it. All this is at 0 K, for perfectly ordered crystals, without zero-point energy, spin–orbit coupling, a Hubbard U or long-range dispersion forces."}, "structure": {"cell": {"a": 5.308, "c": 10.526}, "sites": [["Cu", "2a", 0, 0, 0], ["Cu", "2c", 0, 0.5, 0.25], ["Zn", "2b", 0, 0, 0.5], ["Ge", "2d", 0, 0.5, 0.75], ["S", "8g", 0.2423, 0.2501, 0.8729]], "relaxed_in": "r²SCAN", "starting_structure": "a calculated one from the Materials Cloud three-dimensional crystals database, as copied in the data set Massive Atomic Diversity", "before_relaxation": {"space_group": "I-4", "cell": {"a": 5.267, "c": 10.484}, "sites": [["Cu", "2a", 0, 0, 0], ["Cu", "2c", 0, 0.5, 0.25], ["Zn", "2b", 0, 0, 0.5], ["Ge", "2d", 0, 0.5, 0.75], ["S", "8g", 0.2442, 0.2461, 0.8736]]}}, "values": {"volume_Å3_per_atom": 18.53, "density_g_per_cm3": 4.41, "formation_energy_eV_per_atom": -0.566, "cohesive_energy_eV_per_atom": 3.69, "band_gap_eV": 1.02, "least_direct_gap_eV": 1.02, "magnetic_order": "none"}, "notes_on_the_results": {"notes": ["Relaxed Cu₂ZnGeS₄: space group I-4, 8 atoms in the primitive cell, 18.53 Å³ per atom, 4.41 g/cm³", "Neighbours: Cu1 has 4 S at 2.28 Å [CuS₄ tetrahedron]. Cu2 has 4 S at 2.30 Å [CuS₄ tetrahedron]. Zn has 4 S at 2.33 Å [ZnS₄ tetrahedron]. Ge has 4 S at 2.26 Å [GeS₄ tetrahedron]. S has 1 Ge at 2.26 Å, 2 Cu at 2.28 and 2.30 Å and 1 Zn at 2.33 Å. The shortest Cu–Cu distance is 3.74 Å, Cu–Zn 3.74 Å, Cu–Ge 3.74 Å and Zn–Ge 3.74 Å.", "Formation energy: −0.566 eV per atom, from fcc Cu (space group Fm-3m), hcp Zn (space group P6_3/mmc), Ge (space group Fd-3m) and orthorhombic S₈ (space group Fddd).", "Magnetism: no moments survive from a start with parallel spins.", "Band gap (r²SCAN): 1.02 eV, direct, at Γ."]}, "run_times": {"this_calculation": ["r²SCAN single point, 2 runs (8 atoms): 7 s (245 k-points) and 17 s (75 k-points, spin-polarised) on 4 vCPUs (AMD EPYC).", "r²SCAN relaxation (8 atoms, 75 k-points, 4 steps): 5 s on 4 vCPUs (AMD EPYC).", "r²SCAN single point with band energies, 2 runs (8 atoms, 75 k-points): 5 s (bands at 3 k-points) and 9 s (bands at 80 k-points) on 4 vCPUs (AMD EPYC).", "Together these used 2.9 vCPU-minutes."]}}